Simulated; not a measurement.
{"formula": "K2PuSbS4", "space_group": "P2/m", "property": "relaxed structure and formation energy", "method": {"name": "r²SCAN+rVV10", "program": "dft", "known_error": "On compounds of Pa to Cm in our tests, with or without rVV10, it missed over 50 measured formation enthalpies by 0.07 to 0.08 eV per atom and 147 volumes by 2.2% on average."}, "notes": ["A learned potential took the relaxation's first steps, and DFT finished it. No distortion of lower symmetry was looked for, except any that an order of spins or orbitals brings, so the crystal may be unstable against one.", "The values with spin–orbit coupling rest on a further run, with no atom moved and the spins started along c. All the others leave it out. With Pa to Cm we haven't tested the coupling's effect on the formation energy against measurement, and it can differ much between functionals and between programs.", "The hull is built from a list of measured and predicted phases of these elements, in the same method. Most of those were relaxed by a learned potential and then loosely by DFT, which in a few left the potential's cell as it was.", "In our tests the cohesive energies of Th to Cm missed by up to 1 eV per atom.", "The density takes Pu's mass number as 244.", "A label such as K1 counts that element's sites, in the structure's order.", "Our list of phases has no other structure of this formula, so none was compared.", "A partly filled 5f shell has several states in r²SCAN, and a calculation can end in one that is up to 0.1 eV per atom above the lowest, with another gap and another ranking of the magnetic orders.", "The moments on plutonium are the spins alone, without the orbital moment, which opposes the spin and is usually as large or larger. The real moments on plutonium, and their order, may be quite different, or they may vanish. With five 5f electrons plutonium's real moment is about 1 μB at most, and with six it is zero, so a larger spin here doesn't mean a larger real moment.", "Plutonium has no stable isotope, so this crystal is radioactive.", "With spin–orbit coupling a gap in r²SCAN+rVV10 is usually too narrow, so it needn't be nearer the real one than the gap without.", "r²SCAN+rVV10 can choose the wrong magnetic order, or give one to a crystal that really has none."], "values": {"formation_energy_eV_per_atom": -1.394, "energy_above_hull_meV_per_atom": 27, "cohesive_energy_eV_per_atom": 3.98, "band_gap_eV": 0.83, "gap_is_direct": false, "least_direct_gap_eV": 0.84, "density_g_per_cm3": 4.52, "volume_Å3_per_atom": 26.28, "magnetic_order": "antiferromagnetic", "kind_of_order_is_decided_in_this_method": true, "net_moment_μB_per_formula_unit": 0.0, "formation_energy_with_spin_orbit_eV_per_atom": -1.381, "band_gap_with_spin_orbit_eV": 0.65, "dimensions_of_bonding": 3, "is_polar": false, "nearest_neighbours_Å": {"Sb–S": 2.78, "Pu–S": 2.8, "K–S": 3.17}, "neighbours": {"K1": "6 S at 3.18 Å [KS₆ octahedron, angles 80 to 100°]", "K2": "6 S at 3.17 Å [KS₆ octahedron, angles 80 to 100°]", "Pu": "6 S (2 at 2.80 and 4 at 2.81 Å) [PuS₆ octahedron, angles 85 to 95°]", "Sb": "6 S (2 at 2.78 and 4 at 2.79 Å) [SbS₆ octahedron, angles 86 to 94°]", "S1": "1 Sb at 2.78 Å, 2 Pu at 2.81 Å and 3 K (2 at 3.17 and 1 at 3.18 Å)", "S2": "2 Sb at 2.79 Å, 1 Pu at 2.80 Å and 3 K (1 at 3.17 and 2 at 3.18 Å)"}, "lowest_mixture_of_other_formulas": [{"formula": "KPuS2", "space_group": "R-3m", "share_of_atoms": 0.5, "formation_energy_eV_per_atom": -1.972, "structure_is_by_analogy": true}, {"formula": "KSbS2", "space_group": "C2/c", "share_of_atoms": 0.5, "formation_energy_eV_per_atom": -0.869, "structure_is_from": "the Materials Project"}], "energy_above_that_mixture_meV_per_atom": 27}, "structure": {"cell": {"a": 7.101, "b": 4.097, "c": 7.596, "beta": 107.96}, "sites": [["K", "1a", 0, 0, 0], ["K", "1e", 0.5, 0.5, 0], ["Pu", "1f", 0, 0.5, 0.5], ["Sb", "1g", 0.5, 0, 0.5], ["S", "2m", 0.2377, 0, 0.7066], ["S", "2n", 0.266, 0.5, 0.2937]], "relaxed_in": "r²SCAN+rVV10", "before_relaxation": {"source": "a calculated one from the Alexandria database", "space_group": "P2/m", "cell": {"a": 7.163, "b": 4.102, "c": 7.691, "beta": 107.84}, "sites": [["K", "1a", 0, 0, 0], ["K", "1e", 0.5, 0.5, 0], ["Pu", "1f", 0, 0.5, 0.5], ["Sb", "1g", 0.5, 0, 0.5], ["S", "2m", 0.2325, 0, 0.7007], ["S", "2n", 0.2655, 0.5, 0.2964]]}}, "notes_on_the_results": {"notes": ["Through its 6 S, Pu shares edges with 2 Pu and 4 Sb. Through its 6 S, Sb shares edges with 4 Pu and 2 Sb. That count leaves out K.", "The formation energy is relative to bcc K, distorted δ-Pu (not its usual form, antiferromagnetic in r²SCAN+rVV10, unlike the real metal), rhombohedral Sb and orthorhombic S₈.", "Its gap is called direct or indirect in the zone of the magnetic cell, which is twice as large as the crystal's primitive cell and folds its bands. r²SCAN puts the filled 5f levels of plutonium too high and the empty ones too low, so the real gap may be much wider than r²SCAN's.", "Spin–orbit coupling changes the gap by at most a third, and on average narrows the direct gaps by under a third of the least one, so the bands are taken not to be inverted by it."]}, "run_times": {"relaxation_and_ground_state": ["The learned potential PET-OMat, first guess at the structure, which DFT may not use (8 atoms): 11 s on 4 vCPUs (AMD EPYC).", "r²SCAN+rVV10 single point, 5 runs (8 atoms, spin-polarised): from 59 s (100 k-points, light settings) to 2.5 min (48 k-points) on 4 vCPUs (Intel Xeon), summing to 7.5 min.", "r²SCAN+rVV10 single point, 11 runs (spin-polarised): from 24 s (16 atoms, 48 k-points, light settings) to 93 s (16 atoms, 100 k-points) on 16 vCPUs (Intel Xeon), summing to 8.1 min.", "r²SCAN+rVV10 relaxation (8 atoms, 96 k-points, spin-polarised, 6 steps): 85 s on 16 vCPUs (Intel Xeon).", "r²SCAN+rVV10 single point with band energies, 3 runs (16 atoms, spin-polarised): from 40 s (36 k-points, bands at 12 k-points) to 99 s (100 k-points, bands at 22 k-points) on 16 vCPUs (Intel Xeon), summing to 3.9 min.", "r²SCAN+rVV10+SOC single point with band energies, 2 runs (16 atoms, 36 k-points): 4.4 min (bands at 12 k-points) and 24 min (with a search for the band edges over many further k-points) on 16 vCPUs (Intel Xeon).", "Together these used 12 vCPU-hours."]}}